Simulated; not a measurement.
{"formula": "Ag3BiTe3", "space_group": "R-3", "property": "relaxed structure and formation energy", "method": {"name": "r²SCAN+rVV10", "program": "dft", "known_error": "On compounds with a large volume per atom in our tests, it missed measured formation enthalpies by 0.06 eV per atom and volumes by 1.7% on average. Its competing phases and elements may have used one too. Put on one zero, their energies agreed within 0.13 meV per atom in nine of ten, but about one magnetic run in fifty ended in another state."}, "notes": ["A learned potential took the relaxation's first steps, and DFT finished it. No distortion of lower symmetry was looked for, except any that an order of spins or orbitals brings, so the crystal may be unstable against one.", "The values with spin–orbit coupling rest on a further run, with no atom moved. All the others leave it out. In our tests on four compounds of Pb, formation energies lay 0.12 eV per atom below measured enthalpies on average without the coupling, and 0.03 below with it.", "The hull is built from a list of measured and predicted phases of these elements, in the same method. Most of those were relaxed by a learned potential and then loosely by DFT, which in a few left the potential's cell as it was.", "In our tests the cohesive energies of 22 transition metals missed by 0.4 eV per atom on average, and a compound carries its elements' errors in proportion.", "Without spin–orbit coupling, which lowers free atoms of Tl, Pb, Bi and Po, the cohesive energy is too high.", "The formation energy is relative to fcc Ag, rhombohedral Bi and trigonal Te.", "Our list of phases has no other structure of this formula, so none was compared.", "Its two gaps alone don't show whether spin–orbit coupling has inverted the bands.", "r²SCAN+rVV10 puts Cu's and Ag's filled d levels too high, so such a compound's gap is typically 0.6 to 1.1 eV too narrow, and can close.", "With spin–orbit coupling a gap in r²SCAN+rVV10 is usually too narrow, unless the bands are inverted, so it needn't be nearer the real one than the gap without."], "values": {"formation_energy_eV_per_atom": -0.113, "energy_above_hull_meV_per_atom": 35, "cohesive_energy_eV_per_atom": 2.91, "band_gap_eV": 0.99, "gap_is_direct": false, "least_direct_gap_eV": 1.1, "density_g_per_cm3": 7.8, "volume_Å3_per_atom": 27.85, "magnetic_order": "none", "formation_energy_with_spin_orbit_eV_per_atom": -0.082, "band_gap_with_spin_orbit_eV": 0.54, "least_direct_gap_with_spin_orbit_eV": 0.67, "dimensions_of_bonding": 3, "is_polar": false, "nearest_neighbours_Å": {"Ag–Te": 2.82, "Bi–Te": 3.12}, "neighbours": {"Ag": "4 Te at 2.82 to 3.02 Å and 3 Ag (2 at 2.91 and 1 at 3.13 Å) [AgTe₄ tetrahedron, angles 90 to 122°]", "Bi": "6 Te (3 at 3.12 and 3 at 3.16 Å) [BiTe₆ octahedron, angles 83 to 94°]", "Te": "4 Ag at 2.82 to 3.02 Å and 2 Bi at 3.12 and 3.16 Å"}, "shortest_distances_of_other_pairs_Å": {"Ag–Bi": 3.86}, "lowest_mixture_of_other_formulas": [{"formula": "Ag2Te", "space_group": "P2_1/c", "share_of_atoms": 0.643, "formation_energy_eV_per_atom": -0.081, "structure_is_from": "the Materials Project"}, {"formula": "Bi2Te3", "space_group": "R-3m", "share_of_atoms": 0.357, "formation_energy_eV_per_atom": -0.268, "structure_is_from": "the Materials Project"}], "energy_above_that_mixture_meV_per_atom": 35}, "structure": {"cell": {"a": 7.717, "c": 22.679}, "sites": [["Ag", "18f", 0.0085, 0.3693, 0.3658], ["Bi", "6c", 0, 0, 0.1681], ["Te", "18f", 0.0005, 0.685, 0.4256]], "relaxed_in": "r²SCAN+rVV10", "before_relaxation": {"source": "a calculated one from the Alexandria database", "space_group": "R-3", "cell": {"a": 7.884, "c": 22.774}, "sites": [["Ag", "18f", 0.0057, 0.363, 0.3671], ["Bi", "6c", 0, 0, 0.1678], ["Te", "18f", 0.0019, 0.6792, 0.4253]]}}, "notes_on_the_results": {"notes": ["Through its 4 Te, Ag shares edges with 3 Ag and 2 Bi, and corners with 6 Ag (Ag–Te–Ag 93 to 110°) and 4 Bi. Through its 6 Te, Bi shares edges with 6 Ag and 3 Bi, and corners with 12 Ag.", "No moments survive from a start with parallel spins.", "The band gap is indirect, from a point near k = (0.01, 0.19, 0.61) to a point near k = (0.19, 0.16, 0.17). At their nearest, the two edges' k-points lie 0.20 Å⁻¹ apart. The least direct gap lies at a point near k = (0.02, 0.5, 0.73). Here k is in the reciprocal axes of the conventional cell."]}, "run_times": {"relaxation_and_ground_state": ["The learned potential PET-MAD, first guess at the structure, which DFT may not use (14 atoms): 12 s on 4 vCPUs (AMD EPYC).", "r²SCAN+rVV10 single point, 3 runs (14 atoms): from 9 s (16 k-points) to 28 s (100 k-points) on 4 vCPUs, summing to 50 s.", "r²SCAN+rVV10 relaxation (14 atoms, 25 k-points, 6 steps): 26 s on 4 vCPUs (Intel Xeon Platinum 8259CL).", "r²SCAN+rVV10 single point with band energies, 5 runs (14 atoms, 25 k-points): from 14 s (bands at 21 k-points) to 49 s (bands at 84 k-points) on 4 vCPUs, summing to 2.4 min.", "r²SCAN+rVV10+SOC single point with band energies (14 atoms, 16 k-points, bands at 12 k-points): 3 s on one H100 GPU.", "r²SCAN+rVV10+SOC single point with band energies (14 atoms, 16 k-points, with a search for the band edges over many further k-points): 11 s on 16 vCPUs (AMD EPYC).", "Together these used 18 vCPU-minutes and 3 s of an H100."]}}